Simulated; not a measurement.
{"formula": "In2Te3", "space_group": "Cc", "property": "piezoelectric response", "method": {"name": "r²SCAN+rVV10, from the Berry phases and stresses of strained cells, the Born charges and the vibrations at Γ, at 0 K, with the response to a field in r²SCAN", "program": "dft", "known_error": "In our tests of r²SCAN on three crystals like wurtzite, d₃₃ was 2 to 20% from the measured one, and a soft crystal's coefficients, or those whose electrons' and atoms' parts largely cancel, can be much further off."}, "notes": ["The coefficients are the independent ones of one domain, in Voigt's notation, with x along a and y in the plane of a and b. e is for a held strain, and d for a free crystal. Both change sign in the inverted crystal.", "The values leave out spin–orbit coupling.", "The remaining notes are on the crystal's structure and ground state.", "Without spin–orbit coupling, a narrow gap in r²SCAN+rVV10 of a compound of Sb, Te, Hg or Tl can be too wide as well as too narrow.", "With spin–orbit coupling a gap in r²SCAN+rVV10 is usually too narrow, so it needn't be nearer the real one than the gap without."], "values": {"largest_longitudinal_e_C_per_m2": 0.23, "largest_longitudinal_d_pC_per_N": 8.4, "largest_shear_d_pC_per_N": 15.8, "size_of_hydrostatic_d_pC_per_N": 5.5, "largest_longitudinal_g_mV_m_per_N": 74.1, "largest_thickness_coupling_k2_percent": 1.4, "largest_shear_thickness_coupling_k2_percent": 2.2, "largest_clamped_film_e31f_C_per_m2": 0.27, "largest_harvesting_figure_GPa": 0.59, "e_C_per_m2": {"e11": 0.1, "e12": 0.05, "e13": 0.03, "e15": 0.15, "e24": 0.17, "e26": 0.01, "e31": 0.2, "e32": 0.12, "e33": -0.02, "e35": -0.07}, "d_pC_per_N": {"d11": 2.2, "d12": 0.1, "d13": 0.3, "d15": 15.2, "d24": 13.7, "d26": 0.6, "d31": 4.9, "d32": 1.2, "d33": -1.3, "d35": -7.2}, "elastic_constants_GPa": {"C11": 39.9, "C12": 16.4, "C13": 9.7, "C22": 42.6, "C23": 11.7, "C33": 62.0, "C44": 12.4, "C55": 10.0, "C66": 12.3, "C15": 0.4, "C25": 0.1, "C35": -0.4, "C46": 0.0}}, "structure": {"cell": {"a": 13.137, "b": 7.614, "c": 8.373, "beta": 120.33}, "sites": [["In", "4a", 0, 0.0663, 0], ["In", "4a", 0.1612, 0.4068, 0.4978], ["Te", "4a", 0.0127, 0.4236, 0.1094], ["Te", "4a", 0.2194, 0.0806, 0.6531], ["Te", "4a", 0.3605, 0.3752, 0.1109]], "relaxed_in": "r²SCAN+rVV10", "starting_structure": "a calculated one from the Open Quantum Materials Database"}, "ground_state": {"method": "r²SCAN+rVV10", "program": "dft", "energy_above_hull_meV_per_atom": 7, "magnetic_order": "none"}, "notes_on_the_results": {"notes": ["The longitudinal e is largest in size along (x, y, z) = (0.89, 0.00, 0.45), at +0.23 C/m². Of that, −0.11 comes from the electrons with the atoms held, and +0.34 from the atoms' shifts, to which the vibration at 183 cm⁻¹ (56% In and 44% Te, by kinetic energy) gives +0.18.", "A plate's most nearly longitudinal thickness vibration has a coupling k² of up to 1.4%, with the plate's normal along (x, y, z) = (0.89, 0.00, 0.45). Along it, the static permittivity with the cell held is 11.2, and the stiffness against stretching is 38 GPa. A shear thickness vibration's k² is up to 2.2%, with the normal along (x, y, z) = (−1.00, 0.00, 0.05). Its motion is along (x, y, z) = (0.02, 0.00, 1.00), with an e of 0.15 C/m² in size and a stiffness at zero field of 10.1 GPa. The static permittivity along that normal is 11.8.", "In a film that its substrate holds in the plane, the transverse coefficient e₃₁,f, which is the charge on its faces for a stretch in the plane, is up to 0.27 C/m² in size, with the film's normal along (x, y, z) = (−0.89, 0.00, 0.46). With that normal, e₃₁,f is −0.27 C/m² for a stretch along (x, y, z) = (0.46, 0.00, 0.89), against −0.03 for one across that. Of the −0.27, +0.54 comes from the electrons with the atoms held, and −0.81 from the atoms' shifts, to which the vibration at 140 cm⁻¹ (50% Te and 50% In, by kinetic energy) gives −0.42. The harvesting figure e₃₁,f²/ε is up to 0.59 GPa, with the normal along (x, y, z) = (−0.90, 0.00, 0.43), where the film's relative permittivity is 13.7.", "In size, the largest longitudinal d is 8.4 pC/N, along (x, y, z) = (−0.75, 0.00, 0.66). The largest voltage coefficient g of a plate with electrodes on its faces, which is d over the free crystal's permittivity, both along its normal, is 74.1 mV m/N, along (x, y, z) = (0.90, 0.00, 0.43). The largest shear coefficient of any cut is 15.8 pC/N in size, with the field along (x, y, z) = (−0.99, 0.00, 0.10), and the shear in a plane that contains the field. The hydrostatic coefficient, which is the polarisation that an equal pressure on all sides gives, is 5.5 pC/N in size.", "The remaining notes are on the crystal's structure and ground state.", "The crystal lies 7 meV per atom above another structure of this formula, one from our own calculations in space group Cc too but with its atoms arranged differently."]}, "run_times": {"this_property": ["r²SCAN+rVV10 finite-difference Γ-point phonons with their ground state (10 atoms, 64 k-points): 2.5 min on 16 vCPUs (AMD EPYC).", "r²SCAN DFPT permittivity and Born charges with their ground state (10 atoms, 64 k-points, further k-points of its own for the field's response): 99 s on 16 vCPUs (AMD EPYC).", "r²SCAN+rVV10 single point with Berry-phase polarisation, 9 runs (10 atoms, 6×6×6 k-mesh): 20 to 35 s each on 16 vCPUs (AMD EPYC), summing to 3.9 min.", "Together these used 2.2 vCPU-hours."]}}